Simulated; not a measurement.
{"formula": "Cu2GeS3", "space_group": "Cc", "property": "the elastic constants, and the bulk, shear and Young's moduli", "method": {"name": "small strains, starting from the crystal as relaxed in PBE+D3", "program": "our DFT code", "run_in": "PBE+D3", "as_run": ["Our DFT code strained the relaxed crystal, in PBE+D3."], "in_general": "The cell is strained slightly along each independent direction, its atoms are relaxed, and the elastic constants are read from the stresses, in the ground state's own method and magnetic order. The moduli are Hill's means for a dense polycrystal at 0 K. They say how a perfect crystal gives at first, and nothing of when it yields or breaks. Our DFT code, VASP or ABINIT gives the forces and stresses, and our own scripts fit the constants to them. Outside our DFT code they also relax the atoms, and they correct VASP's stress for its cutoff."}, "notes": ["Our DFT code strained the relaxed crystal, in PBE+D3."], "structure": {"cell": {"a": 6.403, "b": 11.167, "c": 6.434, "beta": 109.16}, "sites": [["Cu", "4a", 0, 0.0839, 0], ["Cu", "4a", 0.0055, 0.2531, 0.5001], ["Ge", "4a", 0.0205, 0.4121, 0.019], ["S", "4a", 0.3783, 0.0832, 0.1318], ["S", "4a", 0.381, 0.2493, 0.6281], ["S", "4a", 0.3883, 0.4148, 0.1261]], "relaxed_in": "PBE+D3", "starting_structure": "a calculated one from the Materials Project"}, "values": {"bulk_modulus_in_GPa": 82, "shear_modulus_in_GPa": 34, "Young's_modulus_in_GPa": 90}, "notes_on_the_results": {"notes": ["Elastic constants in GPa (atoms relaxed under strains of about 1%, x along a and y in the plane of a and b): C₁₁ = 141, C₁₂ = 58.1, C₁₃ = 49.5, C₂₂ = 142, C₂₃ = 50.4, C₃₃ = 139, C₄₄ = 28.0, C₅₅ = 29.0, C₆₆ = 39.7, C₁₅ = 13.2, C₂₅ = −12.7, C₃₅ = 1.0, C₄₆ = −11.6.", "A polycrystal, by Hill's mean: bulk modulus 82.0 GPa, shear modulus 34.2 GPa, Young's modulus 90.1 GPa, Poisson's ratio 0.32."]}, "run_times": {"this_calculation": ["Our DFT code, PBE+D3 relaxation in a fixed cell for the elastic constants, 8 runs (12 atoms, 11×11×11 k-mesh): from 1.9 min (5 steps) to 6.8 min (6 steps) on 16 vCPUs (AMD EPYC), summing to 29 min."]}}